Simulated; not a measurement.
{"formula": "SrZnAs2O7", "space_group": "P2_1/c", "property": "Seebeck coefficient against doping and temperature", "of": {"carriers": "holes"}, "method": {"name": "Boltzmann equation at a constant relaxation time, on HSE06's bands with spin–orbit coupling, as our own script fitted them to its levels and r²SCAN's", "program": "The DFT code and BoltzTraP2 26.3.1", "known_error": "In our only tests with gaps over 1 eV in r²SCAN, on three oxides and TiCoSb, whose gaps reach 2.2 eV, it fell short of all 14 measured coefficients, typically by a third. Our checks add no k-points between the lines that a note describes, so a value can occasionally be off by several times what they show, above all where many bands cross near an edge, as in a supercell."}, "notes": ["Each mass is that of one parabolic band with as many holes and the same conductivity or Seebeck coefficient.", "The values without an axis are for grains of all orientations side by side. In so low a symmetry the axes are the conductivity's principal ones, which are found anew at each doping and temperature.", "While one sign of carrier conducts, the coefficient depends on how the relaxation time changes with energy, and not on its length. The second set of values has scattering in proportion to the density of states, which in doped crystals missed measurements by more, nearly always falling short, and sometimes had the wrong sign.", "Doping only moves the Fermi level in the static crystal's bands, which is crude at 10²¹ per cm³. Phonon drag and polarons are left out, and whether the crystal can be so doped or so heated isn't calculated.", "The remaining notes are on the crystal's structure and ground state.", "The gap in r²SCAN is typically 20 to 30% too narrow, by our tests."], "caution": "Some of these results are doubtful; see the notes after them.", "structure": {"cell": {"a": 5.528, "b": 8.341, "c": 14.142, "beta": 111.89}, "sites": [["Sr", "4e", 0.0098, 0.17, 0.2185], ["Zn", "4e", 0.2719, 0.6437, 0.6099], ["As", "4e", 0.3417, 0.1941, 0.0142], ["As", "4e", 0.4166, 0.0233, 0.6616], ["O", "4e", 0.0979, 0.1725, 0.9009], ["O", "4e", 0.1737, 0.0463, 0.7023], ["O", "4e", 0.279, 0.0984, 0.1076], ["O", "4e", 0.3086, 0.6178, 0.7661], ["O", "4e", 0.3172, 0.1005, 0.5376], ["O", "4e", 0.3516, 0.6551, 0.4757], ["O", "4e", 0.4984, 0.1669, 0.3472]], "relaxed_in": "r²SCAN", "starting_structure": "a calculated one from the Materials Cloud three-dimensional crystals database, as copied in the data set Massive Atomic Diversity"}, "values": {"net_doping_per_cm3": [1e+18, 1e+19, 1e+20, 1e+21], "seebeck_coefficient_microvolt_per_K": {"300 K": [760, 562, 364, 168], "600 K": [812, 614, 416, 217], "900 K": [842, 644, 446, 247]}, "seebeck_coefficient_with_scattering_by_density_of_states_microvolt_per_K": {"300 K": [727, 529, 333, 154], "600 K": [811, 613, 415, 220], "900 K": [842, 644, 445, 247]}, "seebeck_coefficient_by_axis_microvolt_per_K": {"best conducting": {"300 K": [753, 555, 357, 160], "600 K": [806, 608, 409, 210], "900 K": [838, 640, 442, 243]}, "second": {"300 K": [774, 576, 377, 178], "600 K": [812, 614, 415, 214], "900 K": [836, 638, 439, 239]}, "third": {"300 K": [746, 548, 351, 164], "600 K": [828, 629, 431, 237], "900 K": [862, 664, 466, 268]}}, "conductivity_over_relaxation_time_1e18_per_ohm_m_s": {"300 K": [0.0022, 0.022, 0.21, 1.9], "600 K": [0.0015, 0.015, 0.15, 1.4], "900 K": [0.0012, 0.012, 0.12, 1.2]}, "conductivity_over_relaxation_time_by_axis_1e18_per_ohm_m_s": {"best conducting": {"300 K": [0.0028, 0.028, 0.28, 2.5], "600 K": [0.0019, 0.019, 0.19, 1.7], "900 K": [0.0015, 0.015, 0.15, 1.4]}, "second": {"300 K": [0.0025, 0.025, 0.25, 2.3], "600 K": [0.0018, 0.018, 0.18, 1.7], "900 K": [0.0015, 0.015, 0.15, 1.4]}, "third": {"300 K": [0.0012, 0.012, 0.12, 0.98], "600 K": [0.00086, 0.0086, 0.085, 0.81], "900 K": [0.00076, 0.0076, 0.075, 0.73]}}, "fermi_level_below_the_valence_band_top_eV": {"300 K": [-0.17, -0.11, -0.05, 0.01], "600 K": [-0.4, -0.28, -0.16, -0.03], "900 K": [-0.63, -0.46, -0.28, -0.09]}, "conductivity_mass_in_electron_masses": {"300 K": [13, 13, 13, 15], "600 K": [18, 18, 18, 20], "900 K": [23, 23, 23, 24]}, "seebeck_mass_in_electron_masses": {"300 K": [7.9, 7.9, 7.8, 7.2], "600 K": [5.9, 5.9, 5.9, 5.5], "900 K": [5.0, 5.0, 4.9, 4.8]}, "highest_power_factor_over_relaxation_time_1e10_W_per_m_K2_s": {"300 K": 5.5, "600 K": 6.7, "900 K": 7.2}, "doping_at_that_power_factor_per_cm3": {"300 K": 8e+20, "600 K": 1e+21, "900 K": 1e+21}, "seebeck_coefficient_at_that_power_factor_microvolt_per_K": {"300 K": 184, "600 K": 217, "900 K": 247}, "gap_of_these_bands_eV": 5.11}, "ground_state": {"method": "r²SCAN", "program": "dft", "energy_above_hull_meV_per_atom": 0, "magnetic_order": "none"}, "notes_on_the_results": {"notes": ["The holes are so heavy that they may hop rather than move in bands, which the calculation assumes.", "The bands are r²SCAN's, corrected by a fit to HSE06's own levels at 34 k-points. Near the edges the fit misses a point that is left out of it by about 3 meV, on average.", "The bands have a gap of 5.11 eV, against a gap of 3.79 eV in r²SCAN with spin–orbit coupling.", "The sums count the calculated bands' states within 1.2 eV of the band edges, with BoltzTraP2's limit on the Fermi function's argument (fd._FD_XMAX) set to 60. For the second set, our script finds the mean squared velocity at each energy in bins of 0.005 meV, on up to eight randomly shifted k-meshes.", "BoltzTraP2 interpolated the bands from 495 k-points that symmetry leaves distinct, and misses further points near the edges by about 1 meV. The crystal's lattice planes lie up to 13.1 Å apart, so each k-point near a band edge was put on a line of 16 across the zone, at right angles to those planes. As a check, the sums were repeated with lines of half as many, and with a Fourier series that is smoother from one line to the next, each time with other random shifts. That changes the given tables of Seebeck coefficients and conductivities by 5% or less, with a coefficient's size taken as at least 86 μV/K and at most 500.", "The highest power factor is sought among the dopings of 10¹⁷ to 10²¹ per cm³ that give the coefficient the carriers' own sign, and leave the Fermi level within 0.5 eV of the gap. At 600 and 900 K it is still rising at one of those limits."]}, "run_times": {"this_property": ["r²SCAN+SOC single point with band energies, 6 runs (44 atoms, 16 k-points): from 47 s (bands at 4 k-points) to 2.6 min (bands at 22 k-points) on 16 vCPUs (Intel Xeon), summing to 11 min.", "Gaussian-process model of a hybrid's correction to the bands, 3 runs: 2 s each on 4 vCPUs (Intel Xeon), summing to 6 s.", "HSE06+SOC single point with band energies, 5 runs (44 atoms, 6 k-points, bands at 6 k-points, light settings): 4.5 to 5.0 min each on 32 vCPUs (Intel Xeon), summing to 23 min.", "r²SCAN+SOC single point with band energies, 9 runs (44 atoms, 16 k-points): from 2.3 min to 6.2 min (both of those: bands at 44 k-points) on 16 vCPUs (Intel Xeon), summing to 46 min.", "BoltzTraP2, band interpolation and Boltzmann transport, 3 runs (44 atoms, 32 bands): from 39 s to 56 s (both of those: 495 irreducible k-points) on 4 vCPUs (AMD EPYC), summing to 2.3 min.", "Together these used 28 vCPU-hours."]}}